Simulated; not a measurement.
{"formula": "LiMgAuSn", "space_group": "F-43m", "property": "Seebeck coefficient against doping and temperature", "of": {"carriers": "holes"}, "method": {"name": "Boltzmann equation at a constant relaxation time, on HSE06's bands with spin–orbit coupling, as our own script fitted them to its levels and r²SCAN's", "program": "The DFT code and BoltzTraP2 26.3.1", "known_error": "In our tests on five undoped semimetals at 300 K, it had the wrong sign in two, and missed the measured coefficients by 8 to 79 μV/K, while it gave another, Fe₂VAl, a false gap of about 1 eV. In later tests with the DFT code on ScAs and WSi₂, whose bands overlap by over 1 eV, it had the right signs, and missed their small coefficients by up to 7 μV/K. Our only test on a doped crystal whose bands overlap by over 0.1 eV in r²SCAN was Cu₃SbSe₄, which is really a semiconductor, and there it missed measured coefficients by up to 370 μV/K."}, "notes": ["Each mass is that of one parabolic band with as many holes and the same conductivity or Seebeck coefficient. Those are of the holes alone, and count the undoped crystal's own among them.", "While one sign of carrier conducts, the coefficient depends on how the relaxation time changes with energy, and not on its length. The second set of values has scattering in proportion to the density of states, which in doped crystals missed measurements by more, nearly always falling short, and sometimes had the wrong sign. Among undoped semimetals it had the measured sign in CoSi, NbP, NbAs, TaAs and ScAs, but on r²SCAN's bands not in Fe₂VAl.", "Doping only moves the Fermi level in the static crystal's bands, which is crude at 10²¹ per cm³. Phonon drag and polarons are left out, and whether the crystal can be so doped or so heated isn't calculated."], "caution": "Some of these results are doubtful; see the notes after them.", "structure": {"cell": {"a": 6.626}, "sites": [["Li", "4a", 0, 0, 0], ["Mg", "4c", 0.25, 0.25, 0.25], ["Au", "4b", 0.5, 0.5, 0.5], ["Sn", "4d", 0.75, 0.75, 0.75]], "relaxed_in": "r²SCAN", "starting_structure": "a calculated one from the Materials Project"}, "values": {"net_doping_per_cm3": [1e+18, 1e+19, 1e+20, 1e+21], "seebeck_coefficient_microvolt_per_K": {"300 K": [0, 0, -1, 0], "600 K": [-1, -1, -1, 2], "900 K": [-1, -1, -1, 4]}, "seebeck_coefficient_with_scattering_by_density_of_states_microvolt_per_K": {"300 K": [4, 4, 4, 2], "600 K": [9, 9, 8, 8], "900 K": [15, 15, 14, 15]}, "conductivity_over_relaxation_time_1e18_per_ohm_m_s": {"300 K": [300, 300, 300, 290], "600 K": [300, 300, 300, 300], "900 K": [300, 300, 300, 300]}, "undoped_seebeck_coefficient_microvolt_per_K": {"300 K": 0, "600 K": -1, "900 K": -1}, "undoped_seebeck_coefficient_with_scattering_by_density_of_states_microvolt_per_K": {"300 K": 4, "600 K": 9, "900 K": 15}, "undoped_conductivity_over_relaxation_time_1e18_per_ohm_m_s": {"300 K": 300, "600 K": 300, "900 K": 300}, "undoped_carriers_of_each_sign_per_cm3": {"300 K": 1.1e+21, "600 K": 1.1e+21, "900 K": 1.2e+21}, "fermi_level_below_the_valence_band_top_eV": {"300 K": [1.07, 1.07, 1.09, 1.23], "600 K": [1.07, 1.07, 1.09, 1.23], "900 K": [1.08, 1.08, 1.09, 1.23]}, "conductivity_mass_in_electron_masses": {"300 K": [0.15, 0.15, 0.16, 0.18], "600 K": [0.16, 0.16, 0.16, 0.18], "900 K": [0.16, 0.16, 0.16, 0.18]}, "seebeck_mass_in_electron_masses": {"300 K": [0.32, 0.32, 0.32, 0.35], "600 K": [0.33, 0.33, 0.33, 0.36], "900 K": [0.34, 0.34, 0.34, 0.38]}, "highest_power_factor_over_relaxation_time_1e10_W_per_m_K2_s": {"300 K": 0.0058, "600 K": 0.099, "900 K": 0.51}, "doping_at_that_power_factor_per_cm3": {"300 K": 1e+21, "600 K": 1e+21, "900 K": 1e+21}, "seebeck_coefficient_at_that_power_factor_microvolt_per_K": {"300 K": 0, "600 K": 2, "900 K": 4}, "overlap_of_these_bands_eV": 1.54}, "ground_state": {"method": "r²SCAN", "program": "dft", "energy_above_hull_meV_per_atom": 72, "magnetic_order": "none"}, "notes_on_the_results": {"notes": ["The bands are r²SCAN's, corrected by a fit to HSE06's own levels at 75 k-points. Near the edges the fit misses a point that is left out of it by about 2 meV, on average.", "The bands have an overlap of 1.54 eV, against an overlap of 1.34 eV in r²SCAN with spin–orbit coupling. A narrow gap or an overlap can change much with the method, and these results with it.", "Within 0.3 eV of their top, the valence bands have maxima at Γ (one valley) and at a point near k = (0.2, 0.2, 0) (12 valleys, in one spin–orbit branch, 0.30 eV lower). Here k is in the reciprocal axes of the conventional cell. Valleys with a barrier of under 15 meV between them count as one. Where the coupling parts the spins, a valley that is named for a point may lie beside it.", "BoltzTraP2 interpolated the bands from 636 k-points that symmetry leaves distinct, and misses further points in and around the overlap by about 5 meV.", "If the real crystal has a gap, even HSE06 may leave it too narrow or closed, since the structure was relaxed without one, which can move the bonds that set it.", "The undoped crystal's own electrons and holes change the coefficient by 10 μV/K or more up to 10²⁰ per cm³ at 300 K, up to 10²¹ at 600 K and up to 10²¹ at 900 K, and the second set's often at heavier doping and lower temperature too. Those values, of which some even have their sign reversed, hang on the overlap, and on giving electrons and holes the same relaxation time.", "The undoped values hang on the overlap, and the coefficient above all on the assumption that electrons and holes have the same relaxation time. At 600 and 900 K the two sets disagree even in its sign, so the bands alone don't settle it.", "The highest power factor is sought among the dopings of 10¹⁷ to 10²¹ per cm³ that give the coefficient the carriers' own sign, and leave the Fermi level within 0.5 eV of the overlap. At 300, 600 and 900 K it is still rising at one of those limits. At 300, 600 and 900 K its coefficient is under 100 μV/K in size, so the carriers' own conduction of heat would leave a poor thermoelectric."]}, "run_times": {"this_property": ["r²SCAN+SOC single point with band energies, 4 runs (4 atoms, 9×9×9 k-mesh): from 13 s (bands at 4 k-points) to 22 s (bands at 29 k-points) on 4 vCPUs (Intel Xeon), summing to 68 s.", "r²SCAN+SOC single point with band energies, 3 runs (4 atoms, 9×9×9 k-mesh): from 11 s (bands at 148 k-points) to 14 s (bands at 248 k-points) on 16 vCPUs (AMD EPYC), summing to 38 s.", "Gaussian-process model of a hybrid's correction to the bands, 4 runs: 1 to 2 s each on 4 vCPUs (AMD EPYC), summing to 7 s.", "HSE06+SOC single point with band energies, 3 runs (4 atoms, 5×5×5 k-mesh, light settings): from 44 s to 49 s (both of those: bands at 20 k-points) on 16 vCPUs, summing to 2.3 min.", "BoltzTraP2, band interpolation and Boltzmann transport (4 atoms, 14 bands, 636 irreducible k-points): 31 s on 4 vCPUs (AMD EPYC).", "BoltzTraP2, band interpolation and search for valleys (4 atoms, 14 bands, 636 irreducible k-points): 25 s on 4 vCPUs (Intel Xeon).", "Together these used 56 vCPU-minutes."]}}